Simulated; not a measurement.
{"formula": "Sr7LaFe8O24", "space_group": "Pm-3m", "property": "relaxed structure and formation energy", "method": {"name": "r²SCAN+U (U = 2.5 eV on Fe)", "program": "dft", "known_error": "On oxides and halides with a U in our tests, it missed measured formation enthalpies by 0.03 eV per atom and volumes by 1% on average. Its competing phases and elements may have used any of our builds. Put on one zero, their energies agreed within 0.13 meV per atom in nine of ten, but about one magnetic run in fifty ended in another state."}, "notes": ["A learned potential took the relaxation's first steps, and DFT finished it. No distortion of lower symmetry was looked for, except any that an order of spins or orbitals brings, so the crystal may be unstable against one.", "The hull is built from a list of measured and predicted phases of these elements, in the same method. Most of those were relaxed by a learned potential and then loosely by DFT, which in a few left the potential's cell as it was.", "The energies of the metals with a U, and of O₂, F₂ and Cl₂, each have a shift that is fitted to measured formation enthalpies.", "The states at the Fermi level are averaged over about 0.1 eV.", "A label such as Sr1 counts that element's sites, in the structure's order.", "The formation energy is relative to fcc Sr (ferromagnetic in r²SCAN, unlike the real metal; the moments lower that metal by about 8 meV per Sr atom), double hcp La, Fe's fitted energy and O₂'s fitted energy.", "Our list of phases has no other structure of this formula, so none was compared.", "r²SCAN+U can choose the wrong magnetic order, or give one to a crystal that really has none."], "caution": "Some of these results are doubtful; see the notes after them.", "values": {"formation_energy_eV_per_atom": -2.32, "energy_above_hull_meV_per_atom": 0, "band_gap_eV": 0.0, "states_at_fermi_level_per_eV_per_atom": 0.09, "unenhanced_sommerfeld_coefficient_mJ_per_K2_per_mol_of_atoms": 0.2, "density_g_per_cm3": 5.71, "volume_Å3_per_atom": 11.5, "magnetic_order": "ferromagnetic", "kind_of_order_is_decided_in_this_method": true, "net_moment_μB_per_formula_unit": 33.0, "dimensions_of_bonding": 3, "is_polar": false, "nearest_neighbours_Å": {"Fe–O": 1.92, "La–O": 2.68, "Sr–O": 2.72}, "neighbours": {"Sr1, Sr2 and Sr3": "12 O at 2.72 to 2.78 Å [SrO₁₂ cuboctahedron]", "La": "12 O at 2.68 Å [LaO₁₂ cuboctahedron]", "Fe": "6 O (3 at 1.92 and 3 at 1.94 Å) [FeO₆ octahedron]", "O1": "2 Fe at 1.92 Å (179° apart) and 4 Sr (1 at 2.72, 2 at 2.73 and 1 at 2.74 Å)", "O2": "2 Fe at 1.94 Å (177° apart), 1 La at 2.68 Å and 3 Sr (2 at 2.73 and 1 at 2.78 Å)"}, "shortest_distances_of_other_pairs_Å": {"Sr–Fe": 3.33, "La–Fe": 3.35, "Fe–Fe": 3.85, "Sr–Sr": 3.86, "Sr–La": 3.86}, "lowest_mixture_of_other_formulas": [{"formula": "SrFeO3", "space_group": "Pm-3m", "share_of_atoms": 0.5, "formation_energy_eV_per_atom": -2.236, "structure_is_from": "the Materials Project"}, {"formula": "Sr3LaFe4O12", "space_group": "Im-3m", "share_of_atoms": 0.5, "formation_energy_eV_per_atom": -2.396, "structure_is_by_analogy": true}], "energy_above_that_mixture_meV_per_atom": -4}, "structure": {"cell": {"a": 7.72}, "sites": [["Sr", "1a", 0, 0, 0], ["Sr", "3c", 0, 0.5, 0.5], ["Sr", "3d", 0.5, 0, 0], ["La", "1b", 0.5, 0.5, 0.5], ["Fe", "8g", 0.2492, 0.2492, 0.2492], ["O", "12i", 0, 0.2509, 0.2509], ["O", "12j", 0.5, 0.2543, 0.2543]], "relaxed_in": "r²SCAN+U (U = 2.5 eV on Fe)", "before_relaxation": {"source": "a guess, made by putting other elements into another crystal's structure, and relaxing or resizing it with learned potentials", "space_group": "Pm-3m", "cell": {"a": 7.674}, "sites": [["Sr", "1a", 0, 0, 0], ["Sr", "3c", 0, 0.5, 0.5], ["Sr", "3d", 0.5, 0, 0], ["La", "1b", 0.5, 0.5, 0.5], ["Fe", "8g", 0.2492, 0.2492, 0.2492], ["O", "12i", 0, 0.2506, 0.2506], ["O", "12j", 0.5, 0.2539, 0.2539]]}}, "notes_on_the_results": {"notes": ["Through its 12 O, Sr1 shares faces with 6 Sr and 8 Fe, and corners with 12 Sr. Through its 12 O, Sr2 shares faces with 4 Sr, 2 La and 8 Fe, and corners with 12 Sr. Through its 12 O, Sr3 shares faces with 6 Sr and 8 Fe, and corners with 8 Sr and 4 La. Through its 12 O, La shares faces with 6 Sr and 8 Fe, and corners with 12 Sr. Through its 6 O, Fe shares faces with 7 Sr and 1 La, and corners with 6 Fe (Fe–O–Fe 177 to 179°).", "The relaxed crystal is itself among the listed phases, one built by analogy with a form of BaSr₇Fe₈O₂₄.", "The Fe ions lie on a symmetry axis and, by a rough count from the net moment, may have their d level partly filled, and no run started from a Jahn–Teller distortion that alternates from ion to ion. So r²SCAN+U could have missed a gap that needs such a distortion, or an order of the orbitals or charges.", "Occupations of the d shells' natural orbitals, out of 1 for each spin, with U = 2.5 eV on Fe: Fe, majority 1.00 × 3, 0.89 × 2 and minority 0.28 × 2, 0.16 × 3.", "The electrons with a U may settle in several states, and this is the lowest that a search found in this cell.", "The crystal comes out as a metal with its U, which suits insulators: a U favours moments, and an order of charges or orbitals that would open a gap can be missed."]}, "run_times": {"relaxation_and_ground_state": ["The learned potential PET-OMat, first guess at the structure, which DFT may not use (40 atoms): 12 s on 4 vCPUs (Intel Xeon).", "r²SCAN+U single point, 13 runs (40 atoms, 3×3×3 k-mesh, spin-polarised): from 21 s to 4.2 min on 4 vCPUs (Intel Xeon), summing to 25 min.", "r²SCAN+U single point, 24 runs (spin-polarised): from 12 s (80 atoms, 3×3×3 k-mesh, light settings) to 91 s (80 atoms, 32 k-points, light settings) on 16 vCPUs, summing to 16 min.", "r²SCAN+U search for the lowest filling of the orbitals, 2 runs (40 atoms, 2×2×2 k-mesh, spin-polarised, light settings): 59 to 88 s each on 4 vCPUs (Intel Xeon).", "r²SCAN+U relaxation, 3 runs (spin-polarised): from 37 s (40 atoms, 5×5×5 k-mesh, 4 steps) to 66 s (40 atoms, 5×5×5 k-mesh, 5 steps) on 16 vCPUs (Intel Xeon), summing to 2.6 min.", "r²SCAN+U single point (40 atoms, 54 k-points, light settings): 31 s on 4 vCPUs (Intel Xeon).", "r²SCAN+U single point (40 atoms, 54 k-points, light settings): 81 s on 16 vCPUs (Intel Xeon).", "r²SCAN+U single point with band energies, 2 runs (40 atoms, 256 k-points, spin-polarised): 32 s (bands at 2 k-points) and 56 s (bands at 36 k-points) on 16 vCPUs (Intel Xeon).", "Together these used 7.6 vCPU-hours."]}}